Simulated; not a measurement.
{"formula": "YMg", "space_group": "Pm-3m", "property": "the elastic constants, and the bulk, shear and Young's moduli", "method": {"name": "small strains, starting from the crystal as relaxed in PBE+D3", "program": "our DFT code", "run_in": "PBE+D3", "as_run": ["Our DFT code strained the relaxed crystal, in PBE+D3."], "in_general": "The cell is strained slightly along each independent direction, its atoms are relaxed, and the elastic constants are read from the stresses, in the ground state's own method and magnetic order. The moduli are Hill's means for a dense polycrystal at 0 K. They say how a perfect crystal gives at first, and nothing of when it yields or breaks. Our DFT code, VASP or ABINIT gives the forces and stresses, and our own scripts fit the constants to them. Outside our DFT code they also relax the atoms, and they correct VASP's stress for its cutoff."}, "notes": ["Our DFT code strained the relaxed crystal, in PBE+D3."], "caution": "Some of these results are doubtful; see the notes after them.", "values": {"bulk_modulus_in_GPa": 42, "shear_modulus_in_GPa": 22, "Young's_modulus_in_GPa": 57}, "structure": {"cell": {"a": 3.747}, "sites": [["Y", "1a", 0, 0, 0], ["Mg", "1b", 0.5, 0.5, 0.5]], "relaxed_in": "PBE+D3", "starting_structure": "a measured one from the Crystallography Open Database"}, "notes_on_the_results": {"notes": ["Elastic constants in GPa (atoms relaxed under strains of about 2%): C₁₁ = 53.9, C₁₂ = 36.8, C₄₄ = 41.2.", "A polycrystal, by Hill's mean: bulk modulus 42.5 GPa, shear modulus 22.2 GPa, Young's modulus 56.8 GPa, Poisson's ratio 0.28. The crystal is so anisotropic that the mean is only a rough guide, since Reuss's and Voigt's bounds put the shear modulus between 16.3 and 28.1 GPa."]}, "run_times": {"this_calculation": ["Our DFT code, PBE+D3 relaxation in a fixed cell for the elastic constants, 2 runs (2 atoms, 22×22×22 k-mesh, 1 step): 9 s each on 16 vCPUs (AMD EPYC)."]}}